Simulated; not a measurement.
{"material": "perovskite BaTiO₃ with 1 Al for Ti and 1 interstitial H in 8 formula units, in the lowest arrangement found, stress-free", "wanted": "its permittivity, soft modes and gap, as a capacitor's dielectric", "series": ["perovskite ATiO₃ with 1 Al for Ti and 1 interstitial H in 8 formula units, in the lowest arrangement found, stress-free: A changes", "perovskite BaTiO₃ with 1 Al for Ti in 8 formula units, made neutral, in the lowest arrangement found, stress-free: what makes it neutral changes", "perovskite BaTiO₃ with 1 M for Ti and 1 interstitial H in 8 formula units, in the lowest arrangement found, stress-free: M changes", "perovskite BaMO₃ with 1 Al for M and 1 interstitial H in 8 formula units, in the lowest arrangement found, stress-free: M changes"], "method": "Plane-wave PAW DFT in VASP 6.6.1 (a patched build, r10), at 0 K and without spin, in a neutral periodic cell, Ba₈Ti₇AlHO₂₄. It has a cutoff of 600 eV, mostly the GW potentials, a correction for Pulay stress, and 8 k-points, moved a quarter of a step off Γ. The learned potential PET-MAD relaxed all 4 distinct arrangements of the added and missing atoms. It then searched for distortions from 37 shaken starts, and PBEsol relaxed its lowest 3 minima and went on from the lowest. Each functional relaxed the atoms and the lattice itself, and went on downhill wherever a vibration at Γ was unstable, alone or with a strain, whose stiffness was taken from the learned potential. So only distortions with this cell's period were tried. Force constants are by central differences: along all 120 directions in PBEsol, and along the soft and polar ones (17 in r²SCAN+rVV10 and 26 in the LDA) in the others, with PBEsol's between the rest. Optical permittivities and Born charges are by perturbation theory, which VASP doesn't have for meta-GGAs. So each permittivity that is labelled r²SCAN+rVV10 has that functional's structure and forces, but PBEsol's optical part and Born charges on that structure. For fields of 1 MV/cm, the atoms are relaxed at fixed strain under the field's forces on their zero-field Born charges, with the symmetry that the field leaves. Gaps are on a finer mesh through Γ. A hybrid's is for the r²SCAN+rVV10 structure, as PBEsol's gap there plus the hybrid's change from it on a coarse mesh. The dielectric-dependent hybrid is PBE0 with its share of exact exchange set to 1 over PBEsol's mean optical permittivity there.", "definitions": "Permittivities are relative and at fixed strain, for one domain with classical ions at 0 K, and have no part from moving walls, hopping defects or carriers. a, b and c are the conventional axes of the ideal perovskite structure, as this cell deforms them. Where it shears them, values along a, b and c are along the three perpendicular directions that lie nearest to them. A mean is a third of the trace. A numerical range is for every force constant being 0.1 eV/Å² stiffer or softer, and a permittivity is given as over a value where a direction that carries a dipole is too flat to resolve. The permittivity between two fields is the change in electric displacement over the change in field, each applied to the relaxed cell. An axis's soft mode is the lowest transverse vibration that gives at least a tenth of the ions' permittivity along it, or else the one that gives most. Where several give about a tenth, a slight change in the forces can change which that is. A negative frequency is an imaginary one. A polar distortion is one that allows a polarisation which the ions on their ideal sites wouldn't, and may be only a dopant's off-centring. Shifts are from the nearest ideal sites, less the anions' mean shift. Their polarisation has no part from the electrons, and includes that of the atoms that move around a dopant or vacancy, which isn't ferroelectricity. Space groups hold within 0.012 Å, and coordinations are Hoppe's effective ones. A cell's framework is the bonds of the cations on Ti's sites, up to 1.3 times each one's mean length. The cell counts as its phase while it keeps most of the ideal framework's bonds, gains few others, and keeps roughly its shape, so it may be tilted, distorted, or rebuilt around a dopant.", "known_errors": ["Against measurements, where the first method is judged by marks that were set beforehand. In these checks alone, a cell with any polar distortion counts as having a 1/ε of 0, since none of the measured crystals is ferroelectric.", "1/ε of titanates and KTaO₃ at room temperature, in r²SCAN+rVV10, PBEsol and the LDA: 5 values are off by a mean 46%, 61% and 32%, or with signs −43%, −61% and −12% (mark 20%). That misses. Scored again afterwards, with each polar cell's own permittivity: 5 values are off by a mean 36%, 42% and 32%, or with signs −33%, −41% and −12%.", "1/ε of rutile, titanates and BaZrO₃ under 50 K, in r²SCAN+rVV10, PBEsol and the LDA: 6 values are off by a mean 32%, 49% and 31%, or with signs −27%, −49% and −2.7% (mark 20%). That misses.", "1/ε between undoped oxides or their axes, in r²SCAN+rVV10, PBEsol and the LDA: 20 changes are off by 23%, 24% and 26% of their mean size (mark 50%); the sign is right in 20, 20 and 20 of 20 (mark 80%). That passes. Scored again afterwards, with each polar cell's own permittivity: 20 changes are off by 24%, 26% and 26% of their mean size; the sign is right in 20, 19 and 20 of 20.", "1/ε with doping or alloying, in rutile, perovskites and MgO, where Al in rutile has only a sign, in r²SCAN+rVV10, PBEsol and the LDA: 7 changes are off by 132%, 122% and 136% of their mean size (mark 50%); the sign is right in 8, 5 and 7 of 10 (mark 80%). That misses. Scored again afterwards, with each polar cell's own permittivity: 7 changes are off by 62%, 72% and 63% of their mean size; the sign is right in 8, 6 and 7 of 10.", "Whether a crystal, alloy or strained film is ferroelectric when cold, in r²SCAN+rVV10, PBEsol and the LDA: it's right in 17, 15 and 17 of 19 (mark 80%). That passes.", "SrTiO₃'s permittivity between ±1 MV/cm at room temperature, from a fit that is probably extrapolated, and which of two directions in rutile a field lowers more, in r²SCAN+rVV10, PBEsol and the LDA: 1 value is off by 39%, 54% and 17%, or with signs 39%, 54% and 17% (mark 30%); the sign is right in 1, 1 and 1 of 1 (mark 100%). That misses.", "Undoped oxides' soft modes at room temperature, in r²SCAN+rVV10, PBEsol and the LDA: 11 values are off by a mean 17%, 27% and 15%, or with signs −14%, −27% and −9% (mark 15%). That misses.", "Undoped oxides' lattice constants at room temperature, in r²SCAN+rVV10, PBEsol and the LDA: 12 values are off by a mean 0.2%, 0.3% and 1.2%, or with signs −0.2%, −0.3% and −1.2% (mark 0.5%). That passes.", "Undoped oxides' optical permittivity, which for the first method is PBEsol's on its structure, in r²SCAN+rVV10, PBEsol and the LDA: 7 values are off by a mean 15%, 16% and 15%, or with signs 15%, 16% and 15% (mark 10%). That misses.", "Undoped oxides' gaps, mostly optical ones, in HSE06, the dielectric-dependent hybrid, r²SCAN+rVV10, PBEsol and the LDA: 18 values are off by a mean 8%, 6%, 29%, 42% and 40%, or with signs −2.6%, 3.0%, −29%, −42% and −40% (mark 10%); 11 changes are off by 38%, 20%, 38%, 48% and 43% of their mean size (mark 50%); the sign is right in 10, 11, 10, 9 and 10 of 11 (mark 80%). That passes.", "A ferroelectric cell's permittivity is that of one frozen domain. So a dopant or strain that makes it more polar can lower it here, and yet raise it at room temperature, by bringing the Curie point nearer. No such permittivity has a check against measurements.", "A finer k-mesh moved a soft mode's force constant by up to 0.1 eV/Å² in rutile, anatase and SrTiO₃, which is about 3% of a permittivity of 100, and 30% of one of 1,000. Equivalent axes can differ by as much. Four cases were repeated whole on finer meshes, which moved their gaps by under 1%.", "In the first 63 repeats in Quantum ESPRESSO, with other potentials, PBEsol's 1/ε differed by a median 3%. Soft crystals differed more: KTaO₃'s permittivity was about 330 here and 2,500 there, and BaO's 109 and 75.", "A doped cell is one arrangement, and not an average over them. So the arrangement, and the cell's shape, can decide the sign of a change, and of a trend with the share.", "The learned potential slightly favours polar forms. Of the first 135 cells that were searched again from another seed, two ended lower, by 1 and 4 meV per formula unit. "], "doubts": ["Some of these results are doubtful; see the notes after them."], "static_permittivity_along_a_b_c": {"r²SCAN+rVV10": [34.3, 51.2, 220], "PBEsol": [37.5, 53.5, 213], "LDA": [53.3, 83.1, 161]}, "mean_static_permittivity": {"r²SCAN+rVV10": 102, "PBEsol": 101, "LDA": 99.1}, "principal_static_permittivities": {"r²SCAN+rVV10": [31.2, 53.9, 220], "PBEsol": [34.3, 56.4, 213], "LDA": [48.8, 87.0, 162]}, "optical_permittivity_along_a_b_c": {"PBEsol on the r²SCAN+rVV10 structure": [5.55, 5.64, 5.91], "PBEsol": [5.59, 5.71, 5.93], "LDA": [5.8, 5.95, 6.04]}, "along c (the most polarisable axis in PBEsol)": {"static_permittivity's_numerical_range": {"r²SCAN+rVV10": [198, 248], "PBEsol": [192, 238], "LDA": [150, 174]}, "permittivity_between_fields_of_±1_MV_per_cm": {"r²SCAN+rVV10": 135, "PBEsol": 133, "LDA": 121}, "polarisation_gained_in_each_field_uC_per_cm2": {"r²SCAN+rVV10": [12.31, 11.38], "PBEsol": [12.13, 11.21], "LDA": [11.44, 9.74]}, "energy_stored_in_each_field_J_per_cm3": {"r²SCAN+rVV10": [4.14, 4.91], "PBEsol": [4.19, 5.03], "LDA": [4.43, 4.45]}}, "soft_mode_along_a_b_c_per_cm": {"r²SCAN+rVV10": [169, 141, 81], "PBEsol": [158, 161, 81], "LDA": [160, 131, 97]}, "its_share_of_the_ions'_permittivity": {"r²SCAN+rVV10": [0.23, 0.19, 0.69], "PBEsol": [0.27, 0.26, 0.67], "LDA": [0.12, 0.32, 0.5]}, "the_cell's_lowest_and_highest_optical_vibration_per_cm": {"PBEsol": [81, 3388]}, "gap_eV": {"r²SCAN+rVV10": 2.37, "PBEsol": 1.99, "LDA": 1.85, "HSE06": 3.49, "dielectric-dependent hybrid": 3.57}, "dielectric-dependent_hybrid's_share_of_exact_exchange": 0.176, "space_group": {"r²SCAN+rVV10": "P1, with a polar distortion", "PBEsol": "P1, with a polar distortion", "LDA": "P1, with a polar distortion"}, "a_b_c_A": {"r²SCAN+rVV10": [4.028, 4.023, 3.95], "PBEsol": [4.016, 4.003, 3.94], "LDA": [3.967, 3.953, 3.916]}, "angles_deg": {"r²SCAN+rVV10": [90.0, 89.8, 90.2], "PBEsol": [90.0, 89.7, 90.2], "LDA": [90.0, 89.6, 90.1]}, "volume_per_formula_unit_A3": {"r²SCAN+rVV10": 64.01, "PBEsol": 63.35, "LDA": 61.41}, "mean_polar_shift_of_Ti_along_a_b_c_A": {"r²SCAN+rVV10": [0.139, -0.106, 0.004], "PBEsol": [0.137, -0.095, 0.008], "LDA": [0.11, -0.064, 0.008]}, "polarisation_of_the_ions'_shifts_by_formal_charges_uC_per_cm2": {"r²SCAN+rVV10": 20.3, "PBEsol": 19.9, "LDA": 15.7}, "mean_angle_at_the_anions_that_join_octahedra_deg": {"r²SCAN+rVV10": 173.4, "PBEsol": 173.6, "LDA": 175.0}, "what_explains_them_in_r²SCAN+rVV10": {"by_element": {"Ba": {"mean_bond_A": 2.824, "shortest_bond_A": 2.708, "coordination": 11.8, "largest_shift_A": 0.15, "mean_PBEsol_born_charge_along_a_b_c_e": [2.86, 2.77, 2.77]}, "Ti": {"mean_bond_A": 1.955, "shortest_bond_A": 1.833, "coordination": 5.2, "largest_shift_A": 0.28, "mean_PBEsol_born_charge_along_a_b_c_e": [5.74, 5.91, 6.54]}, "Al": {"mean_bond_A": 1.971, "shortest_bond_A": 1.929, "coordination": 5.9, "largest_shift_A": 0.07, "mean_PBEsol_born_charge_along_a_b_c_e": [3.64, 4.24, 4.18]}, "O": {"largest_shift_A": 0.1, "mean_PBEsol_born_charge_along_a_b_c_e": [-2.81, -2.84, -3.02]}, "H": {"mean_bond_A": 0.961, "shortest_bond_A": 0.961, "coordination": 1.0, "largest_shift_A": 0.23, "mean_PBEsol_born_charge_along_a_b_c_e": [0.72, 0.48, 0.35]}}, "framework's_bonds": {"ideal": 48, "lost": 0, "new": 0}, "valence_edge": {"over_the_mean_potential_at_the_oxygen_cores_eV": 122.33, "elements'_shares": {"O": 0.98}}, "conduction_edge": {"over_the_mean_potential_at_the_oxygen_cores_eV": 124.7, "elements'_shares": {"Ti": 0.92, "O": 0.07}}}, "changes": {"from": "perovskite BaTiO₃, stress-free", "1000 over the mean static permittivity": {"r²SCAN+rVV10": -10.7, "PBEsol": -8.0, "LDA": -1.1, "methods_agree_on_the_sign": "yes"}, "the permittivity between fields of ±1 MV/cm along the most polarisable axis": {"r²SCAN+rVV10": 81.6, "PBEsol": 66.6, "LDA": -138.0, "methods_agree_on_the_sign": "no"}, "the gap, in eV": {"r²SCAN+rVV10": -0.38, "PBEsol": -0.33, "LDA": -0.28, "HSE06": -0.38, "dielectric-dependent hybrid": -0.31, "methods_agree_on_the_sign": "yes"}}, "r²SCAN+rVV10_structure": {"cell_A": [[8.057, -0.015, 0.016], [-0.015, 8.046, -0.002], [0.016, -0.002, 7.901]], "fractional_positions": {"Ba": "0.0076 0.9967 0.0016; 0.0068 0.9954 0.4999; 0.0075 0.4965 0.0013; 0.0063 0.4979 0.4994; 0.5001 0.9987 0.9960; 0.4990 0.9855 0.4955; 0.4998 0.4968 0.9963; 0.4980 0.5110 0.4939", "Ti": "0.2630 0.2406 0.2515; 0.2582 0.7409 0.2456; 0.2590 0.7479 0.7487; 0.7575 0.2390 0.2562; 0.7754 0.2396 0.7576; 0.7608 0.7391 0.2455; 0.7612 0.7376 0.7484", "Al": "0.2419 0.2457 0.7505", "O": "0.2470 0.2514 0.9976; 0.9875 0.2526 0.2550; 0.2480 0.0061 0.2497; 0.2515 0.2517 0.5016; 0.0026 0.2506 0.7480; 0.2458 0.0001 0.7492; 0.2456 0.7518 0.0014; 0.9925 0.7523 0.2488; 0.2473 0.5071 0.2492; 0.2453 0.7515 0.4981; 0.9903 0.7508 0.7505; 0.2457 0.5049 0.7493; 0.7491 0.2545 0.9969; 0.4936 0.2532 0.2482; 0.7457 0.0089 0.2505; 0.7337 0.2549 0.5052; 0.4849 0.2516 0.7519; 0.7506 0.0107 0.7502; 0.7457 0.7544 0.0004; 0.4912 0.7525 0.2482; 0.7463 0.5090 0.2495; 0.7463 0.7539 0.5004; 0.4928 0.7512 0.7494; 0.7492 0.5053 0.7499", "H": "0.5197 0.2501 0.6354"}}, "notes_on_the_results": {"doubts": ["In r²SCAN+rVV10, PBEsol and the LDA the cell is polar, so its permittivity may be a frozen ferroelectric's, and far from that at room temperature."]}, "run_times": ["a search with the learned potential PET-MAD (41 atoms): 262 s on 16 vCPUs (AMD EPYC).", "PBEsol relaxation in VASP, 5 runs (41 atoms): 526 to 1,221 s each on 32 vCPUs (AMD EPYC, Intel Xeon).", "PBEsol forces on displaced atoms in VASP, 15 runs (41 atoms): 1,311 to 2,685 s each on 32 vCPUs (AMD EPYC, Intel Xeon).", "r²SCAN+rVV10 relaxation in VASP, 2 runs (41 atoms): 1,102 to 1,742 s each on 32 vCPUs (AMD EPYC, Intel Xeon).", "PBEsol permittivity and Born charges by perturbation theory in VASP, 2 runs (41 atoms): 1,225 to 1,662 s each on 32 vCPUs (AMD EPYC, Intel Xeon).", "r²SCAN+rVV10 forces on displaced atoms in VASP, 8 runs (41 atoms): 642 to 1,655 s each on 32 vCPUs (AMD EPYC, Intel Xeon).", "r²SCAN+rVV10 relaxation under constant forces in VASP, 6 runs (41 atoms): 1,231 to 1,805 s each on 32 vCPUs (AMD EPYC, Intel Xeon).", "r²SCAN+rVV10 levels on a fine mesh in VASP (41 atoms): 854 s on 32 vCPUs (AMD EPYC).", "PBEsol relaxation under constant forces in VASP, 2 runs (41 atoms): 719 to 1,080 s each on 32 vCPUs (AMD EPYC, Intel Xeon).", "PBEsol levels on a fine mesh in VASP, 2 runs (41 atoms): 532 to 622 s each on 32 vCPUs (AMD EPYC).", "LDA relaxation in VASP (41 atoms): 798 s on 32 vCPUs (AMD EPYC).", "LDA forces on displaced atoms in VASP, 7 runs (41 atoms): 393 to 1,440 s each on 32 vCPUs (AMD EPYC, Intel Xeon).", "LDA permittivity and Born charges by perturbation theory in VASP (41 atoms): 1,224 s on 32 vCPUs (AMD EPYC).", "LDA relaxation under constant forces in VASP, 3 runs (41 atoms): 364 to 1,244 s each on 32 vCPUs (AMD EPYC, Intel Xeon).", "LDA levels on a fine mesh in VASP (41 atoms): 495 s on 32 vCPUs (AMD EPYC).", "HSE06 single point in VASP (41 atoms): 863 s on 32 vCPUs (Intel Xeon).", "dielectric-dependent hybrid single point in VASP (41 atoms): 748 s on 32 vCPUs (Intel Xeon)."]}